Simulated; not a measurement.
{"formula": "K2Ni(H2P2O7)2·2H2O", "space_group": "P-1", "property": "orbital make-up of the electronic states", "method": {"name": "r²SCAN+U (U = 2.4 eV on Ni), with Löwdin's projections of the states", "program": "our DFT code", "known_error": "In our tests on eleven compounds of Cr to Ni, VASP's U, which acts on other orbitals than our DFT code's, gave the d states 1 to 9 points more of the valence edge, in one made the lowest empty state another band's, and moved the d states' centre up by up to 0.4 eV and the anion's p down by up to 0.6 in the five where those were compared, while another choice of orbitals often changes a share by 10 to 60% of itself."}, "notes": ["Our DFT code projects the states on free atoms' orbitals, made orthogonal by Löwdin's method, and our own script averages over energy, so counts and shares are approximate.", "A shell's centre is the mean energy of the middle 80% of its filled states, over all its element's atoms, and its marks are the means around their 10% and 90% points. Its count includes its share of the bonds, so a formally empty shell has one too.", "What a shell has below the lowest energy that is counted, as in the 2s bands of N, O and F, is left out, so its count can be short.", "Energies are from the valence-band top, and states are counted down to −12 eV, or −17 for K 3p. A shell may have gaps between its marks, so its centre is a mean and needn't be a level. Weight in a distant band can pull a mark far out, and the centre too.", "The U lowers the filled states of the shell that it acts on and raises the empty ones, so these figures depend on its size.", "The shares of the highest filled and the lowest empty state are means over any states that are degenerate with them. Those within 0.3 eV can differ, since a flatter band nearby can outweigh that state.", "The rest of the states lies in shells that aren't named, such as most elements' outer s, or in no orbital, as between the atoms. Most metals' empty p shells aren't projected on, so their neighbours' counts and shares take in part of that weight.", "The remaining notes are on the crystal's structure and ground state.", "In our tests on oxides of divalent Mn or Ni, the gap in r²SCAN with a U was mostly too narrow, by up to 1.8 eV.", "r²SCAN+U can choose the wrong magnetic order, or give one to a crystal that really has none."], "caution": "The crystal's structure or ground state is in some doubt; see the notes after the results.", "values": {"filled_shells": {"K 3p": {"electrons_per_atom": 6.0, "centre_eV": -11.04, "lower_mark_eV": -11.1, "upper_mark_eV": -11.0}, "Ni 3d": {"electrons_per_atom": 8.2, "centre_eV": -1.63, "lower_mark_eV": -4.4, "upper_mark_eV": -0.2}, "H 1s": {"electrons_per_atom": 0.4, "centre_eV": -7.17, "lower_mark_eV": -9.0, "upper_mark_eV": -4.3}, "P 3p": {"electrons_per_atom": 1.1, "centre_eV": -5.5, "lower_mark_eV": -9.1, "upper_mark_eV": -2.4}, "O 2p": {"electrons_per_atom": 5.0, "centre_eV": -3.19, "lower_mark_eV": -7.3, "upper_mark_eV": -0.8}}, "shares_within_0.3_eV_of_the_valence_band_top_percent": {"O 2p": 61, "Ni 3d": 36, "P 3p": 1, "the rest": 2}, "shares_within_0.3_eV_of_the_conduction_band_bottom_percent": {"Ni 3d": 86, "O 2p": 8, "P 3p": 2, "the rest": 5}, "shares_of_the_highest_filled_state_percent": {"O 2p": 72, "Ni 3d": 25, "the rest": 3}, "shares_of_the_lowest_empty_state_percent": {"Ni 3d": 85, "O 2p": 7, "P 3p": 3, "the rest": 5}, "other_spins_edge_below_the_valence_band_top_eV": 0.02, "other_spins_edge_above_the_conduction_band_bottom_eV": 0.65, "top_and_bottom_have_opposite_spins": true}, "structure": {"cell": {"a": 6.833, "b": 7.327, "c": 7.521, "alpha": 80.52, "beta": 72.33, "gamma": 83.08}, "sites": [["K", "2i", 0.3889, 0.7633, 0.201], ["Ni", "1a", 0, 0, 0], ["H", "2i", 0.114, 0.3113, 0.7875], ["H", "2i", 0.1276, 0.1712, 0.6461], ["H", "2i", 0.2509, 0.4536, 0.0328], ["H", "2i", 0.4449, 0.2249, 0.4276], ["P", "2i", 0.1761, 0.2231, 0.2553], ["P", "2i", 0.252, 0.6884, 0.7402], ["O", "2i", 0.0485, 0.2062, 0.7699], ["O", "2i", 0.0655, 0.7339, 0.6463], ["O", "2i", 0.2046, 0.1052, 0.1023], ["O", "2i", 0.244, 0.8278, 0.8682], ["O", "2i", 0.243, 0.4887, 0.8326], ["O", "2i", 0.2631, 0.1411, 0.4143], ["O", "2i", 0.266, 0.4158, 0.1661], ["O", "2i", 0.4374, 0.71, 0.5581]], "relaxed_in": "r²SCAN+U (U = 2.4 eV on Ni)", "starting_structure": "a measured one from the Crystallography Open Database"}, "ground_state": {"method": "r²SCAN+U", "program": "our DFT code", "energy_above_hull_meV_per_atom": 0, "magnetic_order": "ferromagnetic", "kind_of_order_is_decided_in_this_method": false}, "notes_on_the_results": {"notes": ["The highest energy at which K 3p holds most of the states is −10.97 eV, and the next band begins 0.35 eV above that.", "The remaining notes are on the crystal's structure and ground state.", "The magnetic order is undecided, since the lowest states are too close to rank with confidence."]}, "run_times": {"this_property": ["Our DFT code, r²SCAN+U single point with density of states (31 atoms, 4×4×4 k-mesh, 576-point k-mesh for the density of states, spin-polarised): 3.4 min on 16 vCPUs (AMD EPYC)."]}}